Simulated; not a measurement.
{"material": "amorphous Hf₀.₆Mg₀.₄O₁.₃₇N₀.₁₅ on 4H-SiC", "family": "amorphous insulators on GaN and silicon carbide", "design": {"channel": "4H-SiC", "host": "Hf", "guest": "Mg", "share": 0.4, "nitrogen": 0.1}, "what": "one periodic stack of partly crystallised Hf₀.₆Mg₀.₄O₁.₃₇N₀.₁₅ and 4H-SiC(0001), with two interfaces", "formula": "Hf24Mg16C120H24N8O64Si120", "method": "Quenched from the melt with the learned potential PET-MAD, and partly relaxed in r²SCAN with the channel's inner planes held. The barriers use this stack's line-up, HSE06 edges for the channel, and dielectric-dependent PBE0 edges for the vibrating glass. The channel is two mirrored halves, whose backs are capped with hydrogen and face each other across a gap.", "check_against_measurements": {"summary": "Barriers for holes were compared with 18 photoemission values from three groups, mostly of simple oxides on GaN. A change of insulator within one group's values was 0.63 eV off, against 1.03 eV for predicting no change, but among the metal oxides alone it was hardly better than predicting no change. Barriers for electrons failed the same check (1.6 eV off, no better than no change), and oxynitrides, the interface's own dipole and the other properties are unchecked.", "properties": {"barrier for holes": {"bar": "missed, with an error in a change of 0.63 eV, where 0.5 was allowed and predicting no change gives 1.03", "least_change_taken_as_resolved": "0.65 eV"}}, "failed": {"barrier for electrons": "an error in a change of 1.63 eV, against a bar of 0.50 and 1.60 for predicting no change"}}, "known_limit": "Against 12 measured cases on GaN and SiC, ten of this method's conduction edges were within about 0.8 eV, as often high as low. MgO's was about 3 eV too low, and that of an oxide of Al and Ti 1.5 eV too high. So a change in the barrier for electrons between insulators was no better than predicting none.", "caveats": ["By our own rule, a cell is partly crystallised if its cations' strongest Bragg peak is over half a perfect crystal's. Glassy ones have 0.15 to 0.4 of it, and some lie between.", "The hybrid's gaps of these glasses can miss those of real films by about 2 eV either way. Silica's is 9.9 eV against a measured 8.9 (Afanas'ev and Stesmans, 2000), and MgO's barriers on GaN are 2.3 eV for holes and 0.1 for electrons, against a measured 1.2 and 2.8 (Supardan and colleagues, 2019)."], "against_photoemission": "This very pair wasn't compared. In the check's HfO₂ on 4H-SiC, the insulator's conduction edge over the channel's valence edge is 0.23 eV above one group's measured value, and the barrier for holes is 0.57 eV above one group's measured value. Nitrogen moves the valence edge, and this design may miss by another amount.", "quench_ps": 13.8, "partly_crystallised": true, "strongest_bragg_peak_of_the_cations": 0.535, "barriers_ev": {"electrons": 0.201, "holes": 2.087}, "r2scan_gap_at_one_k_point_ev": 2.278, "largest_force_left_ev_angstrom": 0.043, "structure_from_learned_potential": {"lattice_angstrom": [[9.228, 5.328, 0.0], [-9.228, 5.328, 0.0], [0.0, 0.0, 43.385]], "sites_fractional": [["Si", 0.9967, 0.5048, 0.6349], ["Si", 0.1641, 0.8343, 0.6319], ["Si", 0.9984, 0.0035, 0.6317], ["Si", 0.1644, 0.3371, 0.6319], ["Si", 0.3337, 0.6728, 0.6317], ["Si", 0.3329, 0.1724, 0.6317], ["Si", 0.4999, 0.505, 0.6306], ["Si", 0.6674, 0.8402, 0.6297], ["Si", 0.4982, 0.0051, 0.6314], ["Si", 0.6667, 0.3363, 0.6331], ["Si", 0.8274, 0.6707, 0.6324], ["Si", 0.835, 0.1733, 0.6328], ["C", 0.1666, 0.6702, 0.6181], ["C", 0.3307, 0.0037, 0.6181], ["C", 0.1669, 0.1713, 0.6175], ["C", 0.3321, 0.5042, 0.6179], ["C", 0.4984, 0.8382, 0.6171], ["C", 0.4993, 0.3372, 0.6179], ["C", 0.6631, 0.6707, 0.6165], ["C", 0.8341, 0.0044, 0.6168], ["C", 0.6649, 0.1692, 0.6174], ["C", 0.831, 0.5038, 0.6181], ["C", 0.9992, 0.836, 0.6178], ["C", 0.0013, 0.34, 0.6176], ["Si", 0.1661, 0.6668, 0.5741], ["Si", 0.3328, 0.0007, 0.5738], ["Si", 0.1665, 0.1675, 0.5737], ["Si", 0.3326, 0.5007, 0.5737], ["Si", 0.4996, 0.8343, 0.5734], ["Si", 0.5002, 0.3339, 0.5738], ["Si", 0.6663, 0.667, 0.5732], ["Si", 0.8337, 0.001, 0.5736], ["Si", 0.6667, 0.1673, 0.574], ["Si", 0.8331, 0.5002, 0.5745], ["Si", 0.9998, 0.8334, 0.574], ["Si", 0.0001, 0.3347, 0.5743], ["C", 0.1667, 0.5, 0.5592], ["C", 0.3333, 0.8333, 0.5592], ["C", 0.1667, 1.0, 0.5592], ["C", 0.3333, 0.3333, 0.5592], ["C", 0.5, 0.6667, 0.5592], ["C", 0.5, 0.1667, 0.5592], ["C", 0.6667, 0.5, 0.5592], ["C", 0.8333, 0.8333, 0.5592], ["C", 0.6667, 1.0, 0.5592], ["C", 0.8333, 0.3333, 0.5592], ["C", 0.0, 0.6667, 0.5592], ["C", 0.0, 0.1667, 0.5592], ["Si", 0.1667, 0.5, 0.5156], ["Si", 0.3333, 0.8333, 0.5156], ["Si", 0.1667, 1.0, 0.5156], ["Si", 0.3333, 0.3333, 0.5156], ["Si", 0.5, 0.6667, 0.5156], ["Si", 0.5, 0.1667, 0.5156], ["Si", 0.6667, 0.5, 0.5156], ["Si", 0.8333, 0.8333, 0.5156], ["Si", 0.6667, 1.0, 0.5156], ["Si", 0.8333, 0.3333, 0.5156], ["Si", 0.0, 0.6667, 0.5156], ["Si", 0.0, 0.1667, 0.5156], ["C", 0.1667, 0.6667, 0.501], ["C", 0.3333, 0.0, 0.501], ["C", 0.1667, 0.1667, 0.501], ["C", 0.3333, 0.5, 0.501], ["C", 0.5, 0.8333, 0.501], ["C", 0.5, 0.3333, 0.501], ["C", 0.6667, 0.6667, 0.501], ["C", 0.8333, 0.0, 0.501], ["C", 0.6667, 0.1667, 0.501], ["C", 0.8333, 0.5, 0.501], ["C", 0.0, 0.8333, 0.501], ["C", 0.0, 0.3333, 0.501], ["Si", 0.1667, 0.6667, 0.4575], ["Si", 0.3333, 0.0, 0.4575], ["Si", 0.1667, 0.1667, 0.4575], ["Si", 0.3333, 0.5, 0.4575], ["Si", 0.5, 0.8333, 0.4575], ["Si", 0.5, 0.3333, 0.4575], ["Si", 0.6667, 0.6667, 0.4575], ["Si", 0.8333, 0.0, 0.4575], ["Si", 0.6667, 0.1667, 0.4575], ["Si", 0.8333, 0.5, 0.4575], ["Si", 0.0, 0.8333, 0.4575], ["Si", 0.0, 0.3333, 0.4575], ["C", 1.0, 0.5, 0.4432], ["C", 0.1667, 0.8333, 0.4432], ["C", 0.0, 0.0, 0.4432], ["C", 0.1667, 0.3333, 0.4432], ["C", 0.3333, 0.6667, 0.4432], ["C", 0.3333, 0.1667, 0.4432], ["C", 0.5, 0.5, 0.4432], ["C", 0.6667, 0.8333, 0.4432], ["C", 0.5, 1.0, 0.4432], ["C", 0.6667, 0.3333, 0.4432], ["C", 0.8333, 0.6667, 0.4432], ["C", 0.8333, 0.1667, 0.4432], ["Si", 1.0, 0.5, 0.3995], ["Si", 0.1667, 0.8333, 0.3995], ["Si", 0.0, 0.0, 0.3995], ["Si", 0.1667, 0.3333, 0.3995], ["Si", 0.3333, 0.6667, 0.3995], ["Si", 0.3333, 0.1667, 0.3995], ["Si", 0.5, 0.5, 0.3995], ["Si", 0.6667, 0.8333, 0.3995], ["Si", 0.5, 1.0, 0.3995], ["Si", 0.6667, 0.3333, 0.3995], ["Si", 0.8333, 0.6667, 0.3995], ["Si", 0.8333, 0.1667, 0.3995], ["C", 0.1667, 0.6667, 0.385], ["C", 0.3333, 0.0, 0.385], ["C", 0.1667, 0.1667, 0.385], ["C", 0.3333, 0.5, 0.385], ["C", 0.5, 0.8333, 0.385], ["C", 0.5, 0.3333, 0.385], ["C", 0.6667, 0.6667, 0.385], ["C", 0.8333, 0.0, 0.385], ["C", 0.6667, 0.1667, 0.385], ["C", 0.8333, 0.5, 0.385], ["C", 0.0, 0.8333, 0.385], ["C", 0.0, 0.3333, 0.385], ["H", 0.1667, 0.6667, 0.3603], ["H", 0.3333, 0.0, 0.3603], ["H", 0.1667, 0.1667, 0.3603], ["H", 0.3333, 0.5, 0.3603], ["H", 0.5, 0.8333, 0.3603], ["H", 0.5, 0.3333, 0.3603], ["H", 0.6667, 0.6667, 0.3603], ["H", 0.8333, 0.0, 0.3603], ["H", 0.6667, 0.1667, 0.3603], ["H", 0.8333, 0.5, 0.3603], ["H", 0.0, 0.8333, 0.3603], ["H", 0.0, 0.3333, 0.3603], ["Si", 0.0066, 0.5002, 0.0022], ["Si", 0.1643, 0.8294, 0.0004], ["Si", 0.9998, 0.9968, 0.9976], ["Si", 0.1659, 0.3275, 0.999], ["Si", 0.3354, 0.6664, 0.9995], ["Si", 0.3312, 0.1648, 0.0006], ["Si", 0.4997, 0.4974, 0.0], ["Si", 0.6675, 0.8343, 0.9992], ["Si", 0.4993, 0.0004, 0.0007], ["Si", 0.6692, 0.3329, 0.9996], ["Si", 0.8305, 0.6653, 0.0002], ["Si", 0.834, 0.1694, 0.002], ["C", 0.1705, 0.667, 0.0151], ["C", 0.3314, 0.9981, 0.0143], ["C", 0.1644, 0.1625, 0.0144], ["C", 0.3329, 0.4974, 0.0135], ["C", 0.5008, 0.8333, 0.0144], ["C", 0.5018, 0.332, 0.0139], ["C", 0.6648, 0.6656, 0.0143], ["C", 0.8345, 0.0002, 0.0137], ["C", 0.666, 0.1674, 0.0149], ["C", 0.8352, 0.4997, 0.0139], ["C", 0.9976, 0.831, 0.0142], ["C", 0.0026, 0.3323, 0.0155], ["Si", 0.1678, 0.667, 0.0584], ["Si", 0.3326, 0.9995, 0.058], ["Si", 0.1657, 0.1656, 0.0578], ["Si", 0.3332, 0.4995, 0.0576], ["Si", 0.5002, 0.8332, 0.0579], ["Si", 0.5004, 0.3332, 0.0579], ["Si", 0.6662, 0.6668, 0.0579], ["Si", 0.8339, 0.9998, 0.0576], ["Si", 0.6663, 0.1669, 0.0584], ["Si", 0.8334, 0.5, 0.058], ["Si", 0.9995, 0.8334, 0.0578], ["Si", 0.0009, 0.333, 0.0585], ["C", 0.1667, 0.5, 0.0724], ["C", 0.3333, 0.8333, 0.0724], ["C", 0.1667, 1.0, 0.0724], ["C", 0.3333, 0.3333, 0.0724], ["C", 0.5, 0.6667, 0.0724], ["C", 0.5, 0.1667, 0.0724], ["C", 0.6667, 0.5, 0.0724], ["C", 0.8333, 0.8333, 0.0724], ["C", 0.6667, 1.0, 0.0724], ["C", 0.8333, 0.3333, 0.0724], ["C", 0.0, 0.6667, 0.0724], ["C", 0.0, 0.1667, 0.0724], ["Si", 0.1667, 0.5, 0.1161], ["Si", 0.3333, 0.8333, 0.1161], ["Si", 0.1667, 1.0, 0.1161], ["Si", 0.3333, 0.3333, 0.1161], ["Si", 0.5, 0.6667, 0.1161], ["Si", 0.5, 0.1667, 0.1161], ["Si", 0.6667, 0.5, 0.1161], ["Si", 0.8333, 0.8333, 0.1161], ["Si", 0.6667, 1.0, 0.1161], ["Si", 0.8333, 0.3333, 0.1161], ["Si", 0.0, 0.6667, 0.1161], ["Si", 0.0, 0.1667, 0.1161], ["C", 0.1667, 0.6667, 0.1306], ["C", 0.3333, 0.0, 0.1306], ["C", 0.1667, 0.1667, 0.1306], ["C", 0.3333, 0.5, 0.1306], ["C", 0.5, 0.8333, 0.1306], ["C", 0.5, 0.3333, 0.1306], ["C", 0.6667, 0.6667, 0.1306], ["C", 0.8333, 0.0, 0.1306], ["C", 0.6667, 0.1667, 0.1306], ["C", 0.8333, 0.5, 0.1306], ["C", 0.0, 0.8333, 0.1306], ["C", 0.0, 0.3333, 0.1306], ["Si", 0.1667, 0.6667, 0.1741], ["Si", 0.3333, 0.0, 0.1741], ["Si", 0.1667, 0.1667, 0.1741], ["Si", 0.3333, 0.5, 0.1741], ["Si", 0.5, 0.8333, 0.1741], ["Si", 0.5, 0.3333, 0.1741], ["Si", 0.6667, 0.6667, 0.1741], ["Si", 0.8333, 0.0, 0.1741], ["Si", 0.6667, 0.1667, 0.1741], ["Si", 0.8333, 0.5, 0.1741], ["Si", 0.0, 0.8333, 0.1741], ["Si", 0.0, 0.3333, 0.1741], ["C", 1.0, 0.5, 0.1885], ["C", 0.1667, 0.8333, 0.1885], ["C", 0.0, 0.0, 0.1885], ["C", 0.1667, 0.3333, 0.1885], ["C", 0.3333, 0.6667, 0.1885], ["C", 0.3333, 0.1667, 0.1885], ["C", 0.5, 0.5, 0.1885], ["C", 0.6667, 0.8333, 0.1885], ["C", 0.5, 1.0, 0.1885], ["C", 0.6667, 0.3333, 0.1885], ["C", 0.8333, 0.6667, 0.1885], ["C", 0.8333, 0.1667, 0.1885], ["Si", 1.0, 0.5, 0.2321], ["Si", 0.1667, 0.8333, 0.2321], ["Si", 0.0, 0.0, 0.2321], ["Si", 0.1667, 0.3333, 0.2321], ["Si", 0.3333, 0.6667, 0.2321], ["Si", 0.3333, 0.1667, 0.2321], ["Si", 0.5, 0.5, 0.2321], ["Si", 0.6667, 0.8333, 0.2321], ["Si", 0.5, 1.0, 0.2321], ["Si", 0.6667, 0.3333, 0.2321], ["Si", 0.8333, 0.6667, 0.2321], ["Si", 0.8333, 0.1667, 0.2321], ["C", 0.1667, 0.6667, 0.2467], ["C", 0.3333, 0.0, 0.2467], ["C", 0.1667, 0.1667, 0.2467], ["C", 0.3333, 0.5, 0.2467], ["C", 0.5, 0.8333, 0.2467], ["C", 0.5, 0.3333, 0.2467], ["C", 0.6667, 0.6667, 0.2467], ["C", 0.8333, 0.0, 0.2467], ["C", 0.6667, 0.1667, 0.2467], ["C", 0.8333, 0.5, 0.2467], ["C", 0.0, 0.8333, 0.2467], ["C", 0.0, 0.3333, 0.2467], ["H", 0.1667, 0.6667, 0.2713], ["H", 0.3333, 0.0, 0.2713], ["H", 0.1667, 0.1667, 0.2713], ["H", 0.3333, 0.5, 0.2713], ["H", 0.5, 0.8333, 0.2713], ["H", 0.5, 0.3333, 0.2713], ["H", 0.6667, 0.6667, 0.2713], ["H", 0.8333, 0.0, 0.2713], ["H", 0.6667, 0.1667, 0.2713], ["H", 0.8333, 0.5, 0.2713], ["H", 0.0, 0.8333, 0.2713], ["H", 0.0, 0.3333, 0.2713], ["O", 0.9088, 0.2637, 0.9087], ["O", 0.3808, 0.5527, 0.8396], ["Hf", 0.6881, 0.5431, 0.8609], ["Mg", 0.304, 0.5781, 0.7574], ["Hf", 0.3235, 0.8311, 0.7015], ["O", 0.0037, 0.5588, 0.7899], ["O", 0.0299, 0.8853, 0.7305], ["Mg", 0.3738, 0.3208, 0.8767], ["Mg", 0.1803, 0.0607, 0.8247], ["O", 0.1312, 0.9365, 0.9051], ["O", 0.8124, 0.684, 0.6689], ["O", 0.3334, 0.1745, 0.9629], ["Hf", 0.8442, 0.0458, 0.9343], ["Hf", 0.1807, 0.1315, 0.9284], ["O", 0.3225, 0.006, 0.7226], ["Mg", 0.0028, 0.5272, 0.7466], ["O", 0.2021, 0.2413, 0.845], ["Hf", 0.9978, 0.7737, 0.9318], ["O", 0.0139, 0.3562, 0.7286], ["Hf", 0.6378, 0.6586, 0.9323], ["O", 0.5076, 0.4918, 0.9614], ["O", 0.3886, 0.7338, 0.7863], ["O", 0.1661, 0.3188, 0.9616], ["O", 0.6549, 0.1588, 0.7226], ["O", 0.5947, 0.4768, 0.9028], ["Mg", 0.5057, 0.3142, 0.9373], ["O", 0.3297, 0.1945, 0.791], ["O", 0.519, 0.8543, 0.7212], ["O", 0.8726, 0.5647, 0.8437], ["O", 0.342, 0.6814, 0.6711], ["O", 0.9368, 0.5735, 0.9099], ["Hf", 0.3481, 0.8592, 0.8133], ["N", 0.8398, 0.041, 0.7341], ["O", 0.2318, 0.3207, 0.9049], ["O", 0.1997, 0.6622, 0.7287], ["N", 0.7007, 0.7245, 0.8464], ["Hf", 0.8669, 0.3879, 0.9352], ["O", 0.1847, 0.386, 0.7802], ["O", 0.0332, 0.0451, 0.7791], ["Hf", 0.985, 0.7154, 0.8089], ["O", 0.3588, 0.5248, 0.7188], ["O", 0.4932, 0.5093, 0.6697], ["O", 0.9889, 0.0762, 0.8993], ["O", 0.3342, 0.1773, 0.6712], ["O", 0.1756, 0.1814, 0.7253], ["O", 0.1799, 0.8877, 0.79], ["Hf", 0.3424, 0.3421, 0.7007], ["O", 0.1742, 0.3383, 0.6713], ["Mg", 0.9312, 0.6437, 0.6935], ["Mg", 0.3199, 0.9921, 0.8848], ["O", 0.5011, 0.3469, 0.7263], ["O", 0.511, 0.3737, 0.8413], ["Mg", 0.8253, 0.3342, 0.6944], ["O", 0.3414, 0.669, 0.9614], ["O", 0.0179, 0.4951, 0.9644], ["N", 0.8384, 0.1765, 0.6709], ["O", 0.6832, 0.2173, 0.8382], ["O", 0.8273, 0.193, 0.7863], ["O", 0.6576, 0.8432, 0.6681], ["O", 0.1471, 0.8125, 0.9631], ["Hf", 0.7018, 0.0467, 0.8259], ["O", 0.4993, 0.0022, 0.9631], ["O", 0.9919, 0.3787, 0.8454], ["Hf", 0.9981, 0.2159, 0.7615], ["O", 0.6573, 0.3254, 0.6705], ["N", 0.6687, 0.8377, 0.9592], ["Hf", 0.3562, 0.6875, 0.8714], ["Hf", 0.0557, 0.2815, 0.8739], ["Mg", 0.1571, 0.4995, 0.6942], ["Hf", 0.6586, 0.5, 0.7555], ["Hf", 0.6534, 0.0269, 0.7536], ["O", 0.6793, 0.3367, 0.9602], ["O", 0.8316, 0.5202, 0.7298], ["Hf", 0.3318, 0.388, 0.8083], ["O", 0.6731, 0.964, 0.9077], ["N", 0.514, 0.8633, 0.8404], ["Hf", 0.5229, 0.2166, 0.814], ["O", 0.2022, 0.7209, 0.8448], ["O", 0.6772, 0.3756, 0.788], ["Mg", 0.0299, 0.5556, 0.8688], ["O", 0.0195, 0.8837, 0.8408], ["O", 0.3787, 0.1798, 0.9045], ["N", 0.9993, 0.9921, 0.9575], ["N", 0.9969, 0.5145, 0.6736], ["Mg", 0.6696, 0.0172, 0.689], ["O", 0.702, 0.9019, 0.7885], ["O", 0.8176, 0.6618, 0.9617], ["Mg", 0.5101, 0.1838, 0.6986], ["Hf", 0.2052, 0.0395, 0.7565], ["Mg", 0.2559, 0.4878, 0.9323], ["Hf", 0.5555, 0.7121, 0.811], ["Mg", 0.1512, 0.9954, 0.6915], ["O", 0.0094, 0.0148, 0.6692], ["Hf", 0.8575, 0.8723, 0.7526], ["O", 0.3624, 0.8449, 0.9], ["O", 0.6857, 0.697, 0.7307], ["O", 0.8738, 0.0728, 0.8483], ["Mg", 0.863, 0.381, 0.8131], ["O", 0.4682, 0.66, 0.9095], ["O", 0.822, 0.7681, 0.9055], ["Hf", 0.55, 0.6861, 0.6983], ["O", 0.486, 0.9977, 0.6705], ["O", 0.8325, 0.1863, 0.9641], ["N", 0.5062, 0.5341, 0.7839], ["O", 0.5266, 0.0444, 0.79], ["Hf", 0.8784, 0.8998, 0.8667], ["O", 0.3551, 0.044, 0.8397], ["O", 0.1749, 0.5195, 0.8911], ["Hf", 0.4937, 0.8562, 0.9343], ["O", 0.1701, 0.8382, 0.6715], ["O", 0.8317, 0.7036, 0.7819], ["Mg", 0.9872, 0.1581, 0.6933]]}, "structure_after_r2scan": {"lattice_angstrom": [[9.228, 5.328, 0.0], [-9.228, 5.328, 0.0], [0.0, 0.0, 43.385]], "sites_fractional": [["Si", 0.9983, 0.5022, 0.6348], ["Si", 0.1655, 0.8319, 0.6317], ["Si", 0.9993, 0.0007, 0.6317], ["Si", 0.1657, 0.3338, 0.6317], ["Si", 0.3345, 0.6698, 0.6312], ["Si", 0.3337, 0.1695, 0.6314], ["Si", 0.5006, 0.502, 0.6306], ["Si", 0.6681, 0.8364, 0.6295], ["Si", 0.4994, 0.0022, 0.6311], ["Si", 0.6666, 0.3332, 0.6326], ["Si", 0.8285, 0.6677, 0.6325], ["Si", 0.836, 0.1708, 0.6327], ["C", 0.1674, 0.668, 0.6178], ["C", 0.3318, 0.0014, 0.618], ["C", 0.1674, 0.1684, 0.6174], ["C", 0.333, 0.5016, 0.6178], ["C", 0.4997, 0.8357, 0.6169], ["C", 0.4998, 0.3348, 0.6177], ["C", 0.6643, 0.6679, 0.6165], ["C", 0.8346, 0.0016, 0.6168], ["C", 0.6657, 0.167, 0.6171], ["C", 0.8317, 0.5012, 0.6181], ["C", 1.0, 0.8334, 0.6179], ["C", 0.0023, 0.3374, 0.6176], ["Si", 0.1662, 0.6664, 0.5741], ["Si", 0.333, 0.0003, 0.5738], ["Si", 0.1666, 0.167, 0.5737], ["Si", 0.3327, 0.5002, 0.5737], ["Si", 0.4998, 0.8339, 0.5734], ["Si", 0.5002, 0.3336, 0.5738], ["Si", 0.6664, 0.6665, 0.5733], ["Si", 0.8338, 0.0005, 0.5736], ["Si", 0.6668, 0.1668, 0.5739], ["Si", 0.8332, 0.4998, 0.5745], ["Si", 0.9999, 0.8329, 0.574], ["Si", 0.0003, 0.3343, 0.5743], ["C", 0.1667, 0.5, 0.5592], ["C", 0.3333, 0.8333, 0.5592], ["C", 0.1667, 1.0, 0.5592], ["C", 0.3333, 0.3333, 0.5592], ["C", 0.5, 0.6667, 0.5592], ["C", 0.5, 0.1667, 0.5592], ["C", 0.6667, 0.5, 0.5592], ["C", 0.8333, 0.8333, 0.5592], ["C", 0.6667, 1.0, 0.5592], ["C", 0.8333, 0.3333, 0.5592], ["C", 0.0, 0.6667, 0.5592], ["C", 0.0, 0.1667, 0.5592], ["Si", 0.1667, 0.5, 0.5156], ["Si", 0.3333, 0.8333, 0.5156], ["Si", 0.1667, 1.0, 0.5156], ["Si", 0.3333, 0.3333, 0.5156], ["Si", 0.5, 0.6667, 0.5156], ["Si", 0.5, 0.1667, 0.5156], ["Si", 0.6667, 0.5, 0.5156], ["Si", 0.8333, 0.8333, 0.5156], ["Si", 0.6667, 1.0, 0.5156], ["Si", 0.8333, 0.3333, 0.5156], ["Si", 0.0, 0.6667, 0.5156], ["Si", 0.0, 0.1667, 0.5156], ["C", 0.1667, 0.6667, 0.501], ["C", 0.3333, 0.0, 0.501], ["C", 0.1667, 0.1667, 0.501], ["C", 0.3333, 0.5, 0.501], ["C", 0.5, 0.8333, 0.501], ["C", 0.5, 0.3333, 0.501], ["C", 0.6667, 0.6667, 0.501], ["C", 0.8333, 0.0, 0.501], ["C", 0.6667, 0.1667, 0.501], ["C", 0.8333, 0.5, 0.501], ["C", 0.0, 0.8333, 0.501], ["C", 0.0, 0.3333, 0.501], ["Si", 0.1667, 0.6667, 0.4575], ["Si", 0.3333, 0.0, 0.4575], ["Si", 0.1667, 0.1667, 0.4575], ["Si", 0.3333, 0.5, 0.4575], ["Si", 0.5, 0.8333, 0.4575], ["Si", 0.5, 0.3333, 0.4575], ["Si", 0.6667, 0.6667, 0.4575], ["Si", 0.8333, 0.0, 0.4575], ["Si", 0.6667, 0.1667, 0.4575], ["Si", 0.8333, 0.5, 0.4575], ["Si", 0.0, 0.8333, 0.4575], ["Si", 0.0, 0.3333, 0.4575], ["C", 1.0, 0.5, 0.4432], ["C", 0.1667, 0.8333, 0.4432], ["C", 0.0, 0.0, 0.4432], ["C", 0.1667, 0.3333, 0.4432], ["C", 0.3333, 0.6667, 0.4432], ["C", 0.3333, 0.1667, 0.4432], ["C", 0.5, 0.5, 0.4432], ["C", 0.6667, 0.8333, 0.4432], ["C", 0.5, 1.0, 0.4432], ["C", 0.6667, 0.3333, 0.4432], ["C", 0.8333, 0.6667, 0.4432], ["C", 0.8333, 0.1667, 0.4432], ["Si", 1.0, 0.5, 0.3995], ["Si", 0.1667, 0.8333, 0.3995], ["Si", 0.0, 0.0, 0.3995], ["Si", 0.1667, 0.3333, 0.3995], ["Si", 0.3333, 0.6667, 0.3995], ["Si", 0.3333, 0.1667, 0.3995], ["Si", 0.5, 0.5, 0.3995], ["Si", 0.6667, 0.8333, 0.3995], ["Si", 0.5, 1.0, 0.3995], ["Si", 0.6667, 0.3333, 0.3995], ["Si", 0.8333, 0.6667, 0.3995], ["Si", 0.8333, 0.1667, 0.3995], ["C", 0.1667, 0.6667, 0.385], ["C", 0.3333, 0.0, 0.385], ["C", 0.1667, 0.1667, 0.385], ["C", 0.3333, 0.5, 0.385], ["C", 0.5, 0.8333, 0.385], ["C", 0.5, 0.3333, 0.385], ["C", 0.6667, 0.6667, 0.385], ["C", 0.8333, 0.0, 0.385], ["C", 0.6667, 0.1667, 0.385], ["C", 0.8333, 0.5, 0.385], ["C", 0.0, 0.8333, 0.385], ["C", 0.0, 0.3333, 0.385], ["H", 0.1667, 0.6667, 0.3603], ["H", 0.3333, 0.0, 0.3603], ["H", 0.1667, 0.1667, 0.3603], ["H", 0.3333, 0.5, 0.3603], ["H", 0.5, 0.8333, 0.3603], ["H", 0.5, 0.3333, 0.3603], ["H", 0.6667, 0.6667, 0.3603], ["H", 0.8333, 0.0, 0.3603], ["H", 0.6667, 0.1667, 0.3603], ["H", 0.8333, 0.5, 0.3603], ["H", 0.0, 0.8333, 0.3603], ["H", 0.0, 0.3333, 0.3603], ["Si", 0.0031, 0.5002, 0.0018], ["Si", 0.1645, 0.829, 0.9999], ["Si", 0.0015, 0.9983, 0.9978], ["Si", 0.1651, 0.3314, 0.9991], ["Si", 0.3353, 0.6642, 0.9991], ["Si", 0.3296, 0.1641, 0.0004], ["Si", 0.4988, 0.4954, 0.0002], ["Si", 0.668, 0.8314, 0.9988], ["Si", 0.499, 0.9979, 0.9999], ["Si", 0.6686, 0.3307, 0.9997], ["Si", 0.8319, 0.6644, 0.0004], ["Si", 0.833, 0.1668, 0.0022], ["C", 0.1696, 0.6658, 0.0144], ["C", 0.3315, 0.9974, 0.0138], ["C", 0.165, 0.1649, 0.0144], ["C", 0.3339, 0.4978, 0.014], ["C", 0.5009, 0.8318, 0.0139], ["C", 0.5011, 0.3301, 0.0138], ["C", 0.6656, 0.6637, 0.0141], ["C", 0.8342, 0.9989, 0.0137], ["C", 0.6651, 0.165, 0.0147], ["C", 0.8333, 0.4984, 0.0142], ["C", 0.9985, 0.8308, 0.014], ["C", 1.0, 0.3327, 0.0153], ["Si", 0.1676, 0.6667, 0.058], ["Si", 0.3326, 0.9992, 0.0577], ["Si", 0.1659, 0.1661, 0.0577], ["Si", 0.3335, 0.4997, 0.0577], ["Si", 0.5002, 0.8328, 0.0576], ["Si", 0.5003, 0.3327, 0.0578], ["Si", 0.6663, 0.6664, 0.0579], ["Si", 0.8336, 0.9995, 0.0576], ["Si", 0.666, 0.1663, 0.0582], ["Si", 0.8329, 0.4996, 0.0581], ["Si", 0.9997, 0.8333, 0.0577], ["Si", 0.0004, 0.3332, 0.0584], ["C", 0.1667, 0.5, 0.0724], ["C", 0.3333, 0.8333, 0.0724], ["C", 0.1667, 1.0, 0.0724], ["C", 0.3333, 0.3333, 0.0724], ["C", 0.5, 0.6667, 0.0724], ["C", 0.5, 0.1667, 0.0724], ["C", 0.6667, 0.5, 0.0724], ["C", 0.8333, 0.8333, 0.0724], ["C", 0.6667, 1.0, 0.0724], ["C", 0.8333, 0.3333, 0.0724], ["C", 0.0, 0.6667, 0.0724], ["C", 0.0, 0.1667, 0.0724], ["Si", 0.1667, 0.5, 0.1161], ["Si", 0.3333, 0.8333, 0.1161], ["Si", 0.1667, 1.0, 0.1161], ["Si", 0.3333, 0.3333, 0.1161], ["Si", 0.5, 0.6667, 0.1161], ["Si", 0.5, 0.1667, 0.1161], ["Si", 0.6667, 0.5, 0.1161], ["Si", 0.8333, 0.8333, 0.1161], ["Si", 0.6667, 1.0, 0.1161], ["Si", 0.8333, 0.3333, 0.1161], ["Si", 0.0, 0.6667, 0.1161], ["Si", 0.0, 0.1667, 0.1161], ["C", 0.1667, 0.6667, 0.1306], ["C", 0.3333, 0.0, 0.1306], ["C", 0.1667, 0.1667, 0.1306], ["C", 0.3333, 0.5, 0.1306], ["C", 0.5, 0.8333, 0.1306], ["C", 0.5, 0.3333, 0.1306], ["C", 0.6667, 0.6667, 0.1306], ["C", 0.8333, 0.0, 0.1306], ["C", 0.6667, 0.1667, 0.1306], ["C", 0.8333, 0.5, 0.1306], ["C", 0.0, 0.8333, 0.1306], ["C", 0.0, 0.3333, 0.1306], ["Si", 0.1667, 0.6667, 0.1741], ["Si", 0.3333, 0.0, 0.1741], ["Si", 0.1667, 0.1667, 0.1741], ["Si", 0.3333, 0.5, 0.1741], ["Si", 0.5, 0.8333, 0.1741], ["Si", 0.5, 0.3333, 0.1741], ["Si", 0.6667, 0.6667, 0.1741], ["Si", 0.8333, 0.0, 0.1741], ["Si", 0.6667, 0.1667, 0.1741], ["Si", 0.8333, 0.5, 0.1741], ["Si", 0.0, 0.8333, 0.1741], ["Si", 0.0, 0.3333, 0.1741], ["C", 1.0, 0.5, 0.1885], ["C", 0.1667, 0.8333, 0.1885], ["C", 0.0, 0.0, 0.1885], ["C", 0.1667, 0.3333, 0.1885], ["C", 0.3333, 0.6667, 0.1885], ["C", 0.3333, 0.1667, 0.1885], ["C", 0.5, 0.5, 0.1885], ["C", 0.6667, 0.8333, 0.1885], ["C", 0.5, 1.0, 0.1885], ["C", 0.6667, 0.3333, 0.1885], ["C", 0.8333, 0.6667, 0.1885], ["C", 0.8333, 0.1667, 0.1885], ["Si", 1.0, 0.5, 0.2321], ["Si", 0.1667, 0.8333, 0.2321], ["Si", 0.0, 0.0, 0.2321], ["Si", 0.1667, 0.3333, 0.2321], ["Si", 0.3333, 0.6667, 0.2321], ["Si", 0.3333, 0.1667, 0.2321], ["Si", 0.5, 0.5, 0.2321], ["Si", 0.6667, 0.8333, 0.2321], ["Si", 0.5, 1.0, 0.2321], ["Si", 0.6667, 0.3333, 0.2321], ["Si", 0.8333, 0.6667, 0.2321], ["Si", 0.8333, 0.1667, 0.2321], ["C", 0.1667, 0.6667, 0.2467], ["C", 0.3333, 0.0, 0.2467], ["C", 0.1667, 0.1667, 0.2467], ["C", 0.3333, 0.5, 0.2467], ["C", 0.5, 0.8333, 0.2467], ["C", 0.5, 0.3333, 0.2467], ["C", 0.6667, 0.6667, 0.2467], ["C", 0.8333, 0.0, 0.2467], ["C", 0.6667, 0.1667, 0.2467], ["C", 0.8333, 0.5, 0.2467], ["C", 0.0, 0.8333, 0.2467], ["C", 0.0, 0.3333, 0.2467], ["H", 0.1667, 0.6667, 0.2713], ["H", 0.3333, 0.0, 0.2713], ["H", 0.1667, 0.1667, 0.2713], ["H", 0.3333, 0.5, 0.2713], ["H", 0.5, 0.8333, 0.2713], ["H", 0.5, 0.3333, 0.2713], ["H", 0.6667, 0.6667, 0.2713], ["H", 0.8333, 0.0, 0.2713], ["H", 0.6667, 0.1667, 0.2713], ["H", 0.8333, 0.5, 0.2713], ["H", 0.0, 0.8333, 0.2713], ["H", 0.0, 0.3333, 0.2713], ["O", 0.9187, 0.2464, 0.9087], ["O", 0.394, 0.5366, 0.8392], ["Hf", 0.7075, 0.5325, 0.8642], ["Mg", 0.2951, 0.5591, 0.7574], ["Hf", 0.3278, 0.8237, 0.7009], ["O", 0.0136, 0.541, 0.7889], ["O", 0.0347, 0.8699, 0.7298], ["Mg", 0.3889, 0.3017, 0.878], ["Mg", 0.1932, 0.0439, 0.8242], ["O", 0.1199, 0.8964, 0.9035], ["O", 0.8148, 0.6776, 0.6693], ["O", 0.3294, 0.1696, 0.9627], ["Hf", 0.8511, 0.0393, 0.9339], ["Hf", 0.1791, 0.0946, 0.9268], ["O", 0.3288, 0.0003, 0.7219], ["Mg", 0.006, 0.514, 0.7455], ["O", 0.2162, 0.2232, 0.8459], ["Hf", 0.9962, 0.7275, 0.9307], ["O", 0.032, 0.3494, 0.729], ["Hf", 0.6437, 0.647, 0.9327], ["O", 0.506, 0.4872, 0.9616], ["O", 0.3973, 0.7143, 0.7856], ["O", 0.1601, 0.3357, 0.9624], ["O", 0.6592, 0.1504, 0.7226], ["O", 0.5866, 0.4536, 0.9039], ["Mg", 0.5012, 0.2972, 0.9374], ["O", 0.3404, 0.178, 0.791], ["O", 0.5255, 0.8483, 0.7206], ["O", 0.8811, 0.5421, 0.8426], ["O", 0.3423, 0.6766, 0.6704], ["O", 0.9285, 0.5354, 0.9066], ["Hf", 0.3587, 0.8413, 0.8124], ["N", 0.849, 0.0299, 0.7332], ["O", 0.2405, 0.2938, 0.9068], ["O", 0.2026, 0.6554, 0.7281], ["N", 0.7164, 0.7054, 0.8454], ["Hf", 0.8624, 0.3599, 0.9358], ["O", 0.1948, 0.368, 0.7811], ["O", 0.0403, 0.0295, 0.7789], ["Hf", 0.9913, 0.695, 0.8083], ["O", 0.3645, 0.5197, 0.7187], ["O", 0.4947, 0.504, 0.6695], ["O", 0.9931, 0.0538, 0.8989], ["O", 0.3354, 0.1731, 0.6708], ["O", 0.1808, 0.1711, 0.7258], ["O", 0.1878, 0.8684, 0.789], ["Hf", 0.3451, 0.335, 0.7008], ["O", 0.1776, 0.3334, 0.671], ["Mg", 0.94, 0.6447, 0.6939], ["Mg", 0.3175, 0.9634, 0.8832], ["O", 0.5053, 0.338, 0.7254], ["O", 0.5317, 0.3601, 0.8429], ["Mg", 0.8236, 0.3333, 0.6935], ["O", 0.3452, 0.6653, 0.9611], ["O", 0.0015, 0.5034, 0.9635], ["N", 0.8392, 0.1739, 0.6708], ["O", 0.6957, 0.1987, 0.8379], ["O", 0.8383, 0.1776, 0.7856], ["O", 0.6585, 0.8359, 0.6679], ["O", 0.1493, 0.8142, 0.9623], ["Hf", 0.7142, 0.0284, 0.8255], ["O", 0.5019, 0.9958, 0.9622], ["O", 0.002, 0.3531, 0.8443], ["Hf", 0.0112, 0.2026, 0.7608], ["O", 0.6556, 0.3193, 0.6699], ["N", 0.6734, 0.829, 0.9587], ["Hf", 0.3697, 0.6726, 0.8706], ["Hf", 0.0689, 0.2634, 0.8742], ["Mg", 0.162, 0.4945, 0.6935], ["Hf", 0.6648, 0.4825, 0.7551], ["Hf", 0.6645, 0.0211, 0.7531], ["O", 0.6793, 0.3295, 0.9602], ["O", 0.8349, 0.5034, 0.7282], ["Hf", 0.3431, 0.3709, 0.8086], ["O", 0.6779, 0.9509, 0.9072], ["N", 0.5242, 0.8441, 0.8397], ["Hf", 0.5361, 0.2029, 0.8149], ["O", 0.2135, 0.7009, 0.8439], ["O", 0.6838, 0.3536, 0.7864], ["Mg", 0.0408, 0.5303, 0.8668], ["O", 0.0334, 0.8657, 0.8399], ["O", 0.3804, 0.1471, 0.9044], ["N", 0.0035, 0.9982, 0.9581], ["N", 0.0006, 0.5108, 0.6735], ["Mg", 0.6716, 0.0105, 0.6886], ["O", 0.7108, 0.884, 0.7873], ["O", 0.8238, 0.6579, 0.9614], ["Mg", 0.5122, 0.1752, 0.6982], ["Hf", 0.2113, 0.0235, 0.7566], ["Mg", 0.2755, 0.4765, 0.9316], ["Hf", 0.5684, 0.6933, 0.8105], ["Mg", 0.1533, 0.9914, 0.6918], ["O", 0.0115, 0.0109, 0.6691], ["Hf", 0.8624, 0.8586, 0.7527], ["O", 0.3643, 0.8233, 0.8995], ["O", 0.6922, 0.6839, 0.7305], ["O", 0.885, 0.0474, 0.847], ["Mg", 0.8729, 0.3617, 0.8124], ["O", 0.4764, 0.6478, 0.9096], ["O", 0.8229, 0.7265, 0.903], ["Hf", 0.5578, 0.6796, 0.6988], ["O", 0.4883, 0.9927, 0.6701], ["O", 0.8316, 0.1791, 0.9638], ["N", 0.5178, 0.514, 0.7842], ["O", 0.5362, 0.0272, 0.7902], ["Hf", 0.8937, 0.8795, 0.8663], ["O", 0.3651, 0.0252, 0.839], ["O", 0.1872, 0.4954, 0.8894], ["Hf", 0.4978, 0.8466, 0.9343], ["O", 0.1735, 0.8346, 0.6712], ["O", 0.8419, 0.6862, 0.7807], ["Mg", 0.9881, 0.1543, 0.6929]]}, "definitions": "The barrier for holes is the channel's valence edge less the insulator's, and that for electrons is the insulator's conduction edge less the channel's. By our own rule, the glass's valence edge passes over one filled level for every 20 anions, which in oxides usually puts it 0.2 to 0.7 eV under the highest, and with nitrogen can put it further. Its conduction edge passes over up to as many empty levels that are spread over fewer than ten atoms.", "run_times": ["r²SCAN and HSE06 on the channel's crystal (8 atoms): 8 s on 16 vCPUs (Intel Xeon).", "melt, quench and vibrations of the glass with PET-MAD, 6 runs (109 atoms): 982 to 1,093 s each on 4 vCPUs (Intel Xeon).", "r²SCAN relaxation of the glass in the DFT code, 6 runs (109 atoms): 286 to 895 s each on 16 vCPUs (Intel Xeon).", "levels of the glass in the DFT code, once with HSE06 and twice with dielectric-dependent PBE0, 6 runs (109 atoms): 573 to 1,257 s each on 16 vCPUs (Intel Xeon).", "melt and quench of the insulator on the channel with PET-MAD, 10 runs (280 atoms): 1,103 to 1,906 s each on 16 vCPUs (AMD EPYC, Intel Xeon).", "r²SCAN relaxation of the stack in the DFT code, 10 runs (376 atoms): 201 to 757 s each on 16 vCPUs (Intel Xeon)."]}